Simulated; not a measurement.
{"formula": "Cu4PtO5", "space_group": "P2/m", "property": "magnetic ground state among collinear orders", "method": {"name": "r²SCAN+U (U = 3 eV on Cu)", "program": "dft", "known_error": "It can choose the wrong order, or give one to a crystal that really has none, and on three antiferromagnets of divalent Cu in our tests, r²SCAN with a U made the strongest coupling 1.3 to 1.9 times the measured one. Its competing phases and elements may have used any of our builds. Put on one zero, their energies agreed within 0.13 meV per atom in nine of ten, but about one magnetic run in fifty ended in another state."}, "notes": ["The moments are spins alone, and a site's is that within a sphere whose radius is about 0.4 of its atom's shortest bond.", "A label such as Cu1 counts that element's sites, in the structure's order.", "The values with spin–orbit coupling rest on a further run, with no atom moved and the spins started along c. All the others leave it out."], "caution": "Some of these results are doubtful; see the notes after them.", "values": {"magnetic_order": "antiferromagnetic", "kind_of_order_is_decided_in_this_method": false, "net_moment_μB_per_formula_unit": 0.0, "site_moments_μB": {"Cu1": [0.58, -0.58], "Cu2": [0.48, -0.48], "Cu3": [0.58, -0.58], "Cu4": [0.59, -0.59], "Cu5": [0.59, -0.59], "O1": [0.06, -0.06], "O2": [0.05, -0.05], "O3": [0.15, -0.15], "O4": [0.05, -0.05], "O5": [0.06, -0.06]}, "with_spin_orbit": {"sizes_of_spin_moments_μB": {"Cu": 0.58, "O": 0.08}}, "without_it_on_the_same_k_points": {"sizes_of_spin_moments_μB": {"Cu": 0.59, "O": 0.08}}, "list_of_orders": [{"order": "the ground state's order (spins opposed in none of the Cu5–Cu5 pairs at 2.87 Å, all of the Cu1–Cu1 pairs at 2.89 Å, all of the Cu5–Cu5 pairs at 2.89 Å, none of the Cu3–Cu4 pairs at 2.98 Å, none of the Cu1–Cu3 pairs at 3.01 Å, none of the Cu2–Cu5 pairs at 6.02 Å and all at 6.05 Å)", "energy_meV_per_magnetic_atom": -6.3}, {"order": "spins opposed in none of the Cu5–Cu5 pairs at 2.87 Å, all of the Cu1–Cu1 pairs at 2.89 Å, all of the Cu5–Cu5 pairs at 2.89 Å, none of the Cu3–Cu4 pairs at 2.98 Å, none of the Cu1–Cu3 pairs at 3.01 Å, all of the Cu2–Cu5 pairs at 6.02 Å and none at 6.05 Å", "energy_meV_per_magnetic_atom": -5.7}, {"order": "spins opposed in none of the Cu5–Cu5 pairs at 2.87 Å, all of the Cu1–Cu1 pairs at 2.89 Å, all of the Cu5–Cu5 pairs at 2.89 Å, all of the Cu3–Cu4 pairs at 2.98 Å, all of the Cu1–Cu3 pairs at 3.01 Å, none of the Cu2–Cu5 pairs at 6.02 Å and all at 6.05 Å", "energy_meV_per_magnetic_atom": -4.2}, {"order": "spins opposed in all of the Cu5–Cu5 pairs at 2.87 Å, all of the Cu1–Cu1 pairs at 2.89 Å, all of the Cu5–Cu5 pairs at 2.89 Å, none of the Cu3–Cu4 pairs at 2.98 Å, all of the Cu1–Cu3 pairs at 3.01 Å, all of the Cu2–Cu5 pairs at 6.02 Å and all at 6.05 Å", "energy_meV_per_magnetic_atom": -2.7}, {"order": "parallel spins", "energy_meV_per_magnetic_atom": 0}]}, "structure": {"cell": {"a": 6.008, "b": 2.889, "c": 13.047, "beta": 96.24}, "sites": [["Cu", "1a", 0, 0, 0], ["Cu", "1e", 0.5, 0.5, 0], ["Cu", "2m", 0.2017, 0, 0.797], ["Cu", "2m", 0.4007, 0, 0.5975], ["Cu", "2n", 0.0962, 0.5, 0.404], ["Pt", "2n", 0.2987, 0.5, 0.2025], ["O", "2n", 0.005, 0.5, 0.7445], ["O", "2n", 0.199, 0.5, 0.0496], ["O", "2n", 0.2007, 0.5, 0.5501], ["O", "2n", 0.3968, 0.5, 0.8498], ["O", "2n", 0.3956, 0.5, 0.3559]], "relaxed_in": "r²SCAN+U (U = 3 eV on Cu)", "starting_structure": "a calculated one from the Alexandria database"}, "ground_state": {"method": "r²SCAN+U", "program": "dft", "energy_above_hull_meV_per_atom": 19}, "notes_on_the_results": {"notes": ["By their coarse meshes of k-points, the list's energies can be several meV off.", "The magnetic order is undecided, since the lowest states are too close to rank with confidence. One of them has a net moment of 1.9 μB per formula unit, and the values are for another. Spins are parallel out to 2.87 Å, and opposed in all of the Cu1–Cu1 pairs at 2.89 Å and in all of the Cu2–Cu2 pairs at 2.89 Å. The spins form alternating (111) layers, 2.5 Å apart.", "This is the lowest state found from 47 collinear starts. The list's distances and energies, per Cu, are from rougher runs with fewer k-points, on the structure relaxed from parallel spins. With the two compared states relaxed and with the full k-points, this state lies 6.3 meV per Cu below parallel spins. The list leaves out further states, from −4.0 up.", "In its magnetic order, a distortion strains the crystal by up to 0.5% and shifts atoms by up to 0.04 Å, which is averaged out in the structure that is given.", "The electrons with a U may settle in several states, and this is the lowest that a search found in this cell.", "The crystal comes out as a metal with its U, which suits insulators: a U favours moments, and an order of charges or orbitals that would open a gap can be missed."]}}